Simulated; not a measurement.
{"formula": "CaFeAl4", "space_group": "Pmma", "property": "magnetic ordering temperature, exchange couplings and magnons", "method": {"name": "r²SCAN linear response, with a classical Monte Carlo", "program": "The DFT code and UppASD 6.0.2"}, "notes": ["The spins are turned slightly, with all the electrons free to relax, and the energy is mapped on E = −Σ J e·e over pairs of unit vectors, so a positive J favours parallel spins.", "The Curie–Weiss temperature is much rougher than an ordering temperature, and can have the wrong sign where couplings compete.", "A coupling's neighbours are the number of such pairs that an atom of its first site has, on average.", "The remaining notes are on the crystal's structure and ground state.", "r²SCAN puts the magnetic metals Cr, Fe and Co too low in energy beside many of their compounds, so one that has been made can seem unstable, most of all where that element is among its competing phases.", "r²SCAN can give a metal moments that are too large, or that the real one lacks, and can choose the wrong order."], "caution": "Some of these results are doubtful; see the notes after them.", "values": {"neel_temperature_K": 254, "mean_field_temperature_K": 313, "curie_weiss_temperature_K": 223, "model_keeps_the_order": true, "magnon_bandwidth_meV": 170, "fastest_magnon_speed_km_per_s": 37, "slowest_magnon_speed_km_per_s": 19, "mean_spins_with_what_they_induce_μB": {"Fe": 1.35}, "chief_couplings": [{"pair": "Fe–Fe", "distance_Å": 3.88, "neighbours": 2, "spins": "parallel", "J_meV": 12.6}, {"pair": "Fe–Fe", "distance_Å": 4.7, "neighbours": 2, "spins": "opposed", "J_meV": 4.4}, {"pair": "Fe–Fe", "distance_Å": 5.92, "neighbours": 2, "spins": "parallel", "J_meV": 3.8}, {"pair": "Fe–Fe", "distance_Å": 6.09, "neighbours": 4, "spins": "opposed", "J_meV": -5.2}, {"pair": "Fe–Fe", "distance_Å": 7.75, "neighbours": 2, "spins": "parallel", "J_meV": 8.4}, {"pair": "Fe–Fe", "distance_Å": 7.87, "neighbours": 2, "spins": "parallel", "J_meV": 5.0}]}, "structure": {"cell": {"a": 7.865, "b": 3.877, "c": 6.998}, "sites": [["Ca", "2e", 0.25, 0, 0.3883], ["Fe", "2e", 0.25, 0, 0.8165], ["Al", "2a", 0, 0, 0], ["Al", "2f", 0.25, 0.5, 0.0491], ["Al", "4j", 0.0665, 0.5, 0.7048]], "relaxed_in": "r²SCAN", "starting_structure": "a calculated one from the Alexandria database"}, "ground_state": {"method": "r²SCAN", "program": "dft", "energy_above_hull_meV_per_atom": 49, "magnetic_order": "antiferromagnetic"}, "notes_on_the_results": {"notes": ["In this calculation it is a metal.", "All of one atom's couplings add up to: Fe +81.0 meV. In such a sum each counts as positive where it favours this order. The model fades them out between 12 and 24 Å, and each sum is of the faded ones, though the chief couplings are given whole. In the model, parallel spins lie 12 meV per spin above this order, with the structure held.", "In the model this order is stable against every small turn, so no spiral, canting or other order lies lower.", "The magnons are from linear spin-wave theory without anisotropy. The higher magnons would be broadened by the electrons' spin flips.", "The response is on a k-mesh of 260 points, with a smearing of 0.1 eV.", "A metal's distant couplings converge slowly. In our test on 142 metals of up to 16 atoms, by the force theorem, a k-mesh 1.5 times as fine, with the couplings faded out by 36 Å, changed the mean-field temperature by a median 1%. It changed those stiffnesses and magnon speeds that we would give as values by a median 3%, and one in ten by over 14%, and it reversed the order's stability against small turns in 9 of the metals."]}, "run_times": {"this_property": ["r²SCAN single point (24 atoms, 36 k-points, spin-polarised, light settings): 19 s on 4 vCPUs (AMD EPYC).", "r²SCAN single point with exchange couplings (24 atoms, 260 k-points, spin-polarised): 9.0 min on 16 vCPUs (Intel Xeon).", "UppASD, classical Heisenberg Monte Carlo temperature scan with the model's ground state and spin waves (4 spins and 1,092 couplings per cell, supercells of some thousands of spins): 6.1 min on 2 vCPUs (Intel Xeon).", "Together these used 2.6 vCPU-hours."]}}